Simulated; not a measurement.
{"formula": "Mn2Pd2PtCu2", "space_group": "C2/m", "property": "magnetic ground state among collinear orders", "method": {"name": "r²SCAN", "program": "dft", "known_error": "On metals of V to Ni other than oxides and halides in our tests, it told rightly whether a magnet has a net moment or is an antiferromagnet in 82 of 96, made strong magnets' net moments 14% too large on average, and gave moments to 13 of 22 that have no magnetic order. Its competing phases and elements may have used any of our builds. Put on one zero, their energies agreed within 0.13 meV per atom in nine of ten, but about one magnetic run in fifty ended in another state."}, "notes": ["The moments are spins alone, and a site's is that within a sphere whose radius is about 0.4 of its atom's shortest bond.", "The values with spin–orbit coupling rest on a further run, with no atom moved and the spins started along c. All the others leave it out.", "Plain r²SCAN's moments in the antiferromagnetic metals that we tested were about right where the measured ones are large, but 1 to 2 μB too high where those are about 2 μB or less. Plain r²SCAN also gives moments, small or large, to many metals that have no magnetic order."], "caution": "Some of these results are doubtful; see the notes after them.", "values": {"magnetic_order": "antiferromagnetic", "kind_of_order_is_decided_in_this_method": true, "net_moment_μB_per_formula_unit": 0.0, "site_moments_μB": {"Mn": [4.05, -4.05], "Pt": [0.08, -0.08], "Cu": [0.05, -0.05]}, "with_spin_orbit": {"sizes_of_spin_moments_μB": {"Mn": 4.04}}, "without_it_on_the_same_k_points": {"sizes_of_spin_moments_μB": {"Mn": 4.05}}, "list_of_orders": [{"order": "the ground state's order (spins opposed in all of the Mn–Mn pairs at 2.96 Å, none at 3.57 Å, 2/3 at 4.56 Å and all at 5.75 Å)", "energy_meV_per_magnetic_atom": -79}, {"order": "spins opposed in all of the Mn–Mn pairs at 2.96 Å, none at 3.57 Å, all at 4.56 Å and none at 5.75 Å", "energy_meV_per_magnetic_atom": -77}, {"order": "spins opposed in none of the Mn–Mn pairs at 2.96 Å, all at 3.57 Å, 2/3 at 4.56 Å and all at 5.75 Å", "energy_meV_per_magnetic_atom": -30}, {"order": "spins opposed in half of the Mn–Mn pairs at 2.96 Å, none at 3.57 Å, half at 4.56 Å and all at 5.75 Å", "energy_meV_per_magnetic_atom": -25}, {"order": "parallel spins", "energy_meV_per_magnetic_atom": 0}]}, "structure": {"cell": {"a": 8.291, "b": 3.92, "c": 6.09, "beta": 99.4}, "sites": [["Mn", "4i", 0.2921, 0, 0.8464], ["Pd", "4i", 0.4161, 0, 0.2897], ["Pt", "2a", 0, 0, 0], ["Cu", "4i", 0.1366, 0, 0.4318]], "relaxed_in": "r²SCAN", "starting_structure": "a calculated one from the Alexandria database"}, "ground_state": {"method": "r²SCAN", "program": "dft", "energy_above_hull_meV_per_atom": 66}, "notes_on_the_results": {"notes": ["By their coarse meshes of k-points, the list's energies can be several meV off.", "Spins are opposed in all of the Mn–Mn pairs at 2.87 Å and in none at 3.64 Å.", "This is the lowest state found from 12 collinear starts. The list's distances and energies, per Mn, are from rougher runs with fewer k-points, on the structure relaxed from parallel spins. With the two compared states relaxed and with the full k-points, this state lies 93 meV per Mn below parallel spins. The list leaves out further states, from −24 up."]}}